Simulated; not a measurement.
{"formula": "K2MoO3S", "space_group": "C2/m", "property": "surface energy and band edges", "of": {"face": "(0 0 1)", "termination": "S, with O at 0.70 Å beneath it as cut"}, "method": {"name": "r²SCAN on a slab, with HSE06 for the band edges that are marked so", "program": "dft", "known_error": "In our tests on ten faces, ionisation energies were on average 0.4 eV off in HSE06 and 0.8 in r²SCAN, and up to 1.1 and 1.7 too low (MgO), and seven faces' affinities 0.3 and 0.4 eV off on average, and up to 0.9 and 1.2; the surface energy is untested."}, "notes": ["The cut breaks 10.1 K–S (3.10 to 3.52 Å) and 5.0 K–O (3.04 Å) bonds per nm², for the two new faces together.", "The slab is bare and stoichiometric. A learned potential (PET-OMat) chose its cut and starting positions, from which r²SCAN relaxed it, with its middle held. A reconstruction may have been missed.", "The remaining notes are on the crystal's structure and ground state.", "In a wide-gap oxide of Ti, V, Nb, Ta, Mo or W, the gap in r²SCAN is typically 0 to 15% below the measured edge of absorption, by our tests."], "values": {"surface_energy_J_per_m2": 0.17, "ionisation_energy_eV": 6.52, "electron_affinity_eV": 3.27, "ionisation_energy_hse06_eV": 6.97, "electron_affinity_hse06_eV": 2.94, "gap_at_face_eV": 3.25, "tensile_surface_stress_averaged_over_directions_N_per_m": 0.4, "outer_atoms_move_out_from_slab_middle_A": {"S": 0.03}}, "structure": {"cell": {"a": 12.953, "b": 6.144, "c": 7.611, "beta": 109.24}, "sites": [["K", "4i", 0.0077, 0, 0.2952], ["K", "4i", 0.3265, 0, 0.7645], ["Mo", "4i", 0.3503, 0, 0.2908], ["O", "4i", 0.4493, 0, 0.1802], ["O", "8j", 0.1343, 0.2659, 0.5699], ["S", "4i", 0.1811, 0, 0.0824]], "relaxed_in": "r²SCAN", "starting_structure": "a calculated one from the Materials Project", "slab": {"atoms": 42, "thickness_A": 21.6, "surface_cell": {"a": 6.14, "b": 7.17, "gamma": 115.4}}}, "ground_state": {"method": "r²SCAN", "program": "dft", "energy_above_hull_meV_per_atom": 0, "magnetic_order": "none"}, "run_times": {"this_property": ["The learned potential PET-OMat, first guess at the structure, which DFT may not use (14 atoms): 11 s on 4 vCPUs (AMD EPYC).", "The learned potential PET-OMat, screening and relaxations of candidate slabs, 3 runs (at most 128 atoms): from 2.1 min (1 face) to 9.7 min (16 faces) on 16 vCPUs (AMD EPYC), summing to 15 min.", "r²SCAN relaxation in a fixed cell, 8 runs (9 k-points, cell with vacuum): from 13 s (28 atoms, 6 steps) to 31 s (42 atoms, 5 steps) on 16 vCPUs (AMD EPYC), summing to 2.8 min.", "r²SCAN single point, 6 runs (cell with vacuum): from 10 s (28 atoms, 16 k-points) to 21 s (42 atoms, 12 k-points) on 16 vCPUs (AMD EPYC), summing to 1.8 min.", "r²SCAN single point, 9 runs: from 11 s (14 atoms, 48 k-points) to 35 s (28 atoms, 12 k-points, cell with vacuum) on 4 vCPUs (AMD EPYC), summing to 3.2 min.", "r²SCAN single point with band energies, 4 runs (42 atoms, cell with vacuum): from 29 s to 48 s (both of those: 16 k-points, bands at 13 k-points) on 16 vCPUs, summing to 2.6 min.", "r²SCAN single point with band energies, 2 runs (14 atoms, bands at 1 k-point): 8 s (3×3×3 k-mesh) and 9 s (30 k-points) on 4 vCPUs (AMD EPYC).", "HSE06 single point with band energies (14 atoms, 3×3×3 k-mesh, bands at 2 k-points): 15 s on 16 vCPUs (AMD EPYC).", "HSE06 single point, 4 runs (28 atoms, 4 k-points, cell with vacuum): 18 to 27 s each on 16 vCPUs (AMD EPYC), summing to 92 s.", "Together these used 6.5 vCPU-hours.", "These runs were for 4 cuts of its faces together."]}}